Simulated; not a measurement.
{"formula": "Cs2LiUCl6", "space_group": "Fm-3m", "property": "electric field gradients and quadrupole couplings", "method": {"name": "r²SCAN+U (U = 1 eV on uranium)", "program": "dft", "known_error": "In our tests on 74 crystals, none a known magnet or with a U, 83 quadrupole couplings lay typically 10% from the measured ones, but small ones can be far off, and in four salts with nearly degenerate d orbitals Fe's Mössbauer splittings were mostly 1.6 to 3 times too large."}, "notes": ["The gradients are for atoms at rest. Vzz is the tensor's principal value of largest size. A coupling is the size of eQVzz/h, for the isotope's tabulated quadrupole moment Q (Stone, IAEA, INDC(NDS)-0833, 2021).", "Spin–orbit coupling is left out, which can move the gradients at and beside U. In our tests it moved some heavy elements' by next to nothing, and Bi's in Bi₂Se₃ by over half.", "The gradients are those of the magnetic state, whose order, uneven filling of the orbitals or slight distortion can give a site a gradient or an asymmetry that the structure's symmetry forbids. Where it makes a site's atoms differ, the largest is given. An NQR line leaves out the hyperfine field of that order, which would split it.", "The remaining notes are on the crystal's structure and ground state.", "The ground state's moments on uranium are the spins alone, without the orbital moments that spin–orbit coupling brings. The real moments on uranium, and their order, may be quite different, or they may vanish.", "In our tests on UO₂, CeO₂ and CeF₃, the gap in r²SCAN+U was about 1 to 3 eV too narrow (against the measured gaps in Chen and Kaltsoyannis, J. Phys. Chem. C 126, 11426, 2022; Lukens et al., Chemical Science, 2023; and Itoh et al., Journal of Luminescence, 2009).", "With spin–orbit coupling a gap in r²SCAN+U is usually too narrow, so it needn't be nearer the real one than the gap without.", "r²SCAN+U can choose the wrong magnetic order, or give one to a crystal that really has none."], "caution": "The crystal's structure or ground state is in some doubt; see the notes after the results.", "structure": {"cell": {"a": 10.696}, "sites": [["Cs", "8c", 0.25, 0.25, 0.25], ["Li", "4a", 0, 0, 0], ["U", "4b", 0.5, 0.5, 0.5], ["Cl", "24e", 0.2426, 0, 0]], "relaxed_in": "r²SCAN+U (U = 1 eV on uranium)", "starting_structure": "a calculated one from the Alexandria database"}, "values": {"sites": {"Cs": {"Vzz_1e21_V_per_m2": 0.0}, "Li": {"Vzz_1e21_V_per_m2": 0.0}, "U": {"Vzz_1e21_V_per_m2": 0.0}, "Cl": {"Vzz_1e21_V_per_m2": 3.35, "asymmetry": 0.0, "Vzz_axis": "along ⟨100⟩ (along its bonds to Li and U)", "isotope": "35Cl", "quadrupole_coupling_size_MHz": 6.61, "highest_NQR_line_MHz": 3.31}}}, "ground_state": {"method": "r²SCAN+U", "program": "dft", "energy_above_hull_meV_per_atom": 0, "magnetic_order": "ferromagnetic", "kind_of_order_is_decided_in_this_method": false}, "notes_on_the_results": {"notes": ["Among the atoms of Cl, Vzz lies along 3 different directions.", "By Löwdin's projections, Cl's p orbital along the axis of Vzz holds 1.79 electrons, and the two across it 1.85 each on average. These counts move charge from anions to cations, so they compare only between sites with like neighbours, and to about 0.03 electron. In our tests an imbalance of under 0.2 electron followed the gradient poorly.", "The remaining notes are on the crystal's structure and ground state.", "The magnetic order is undecided, since the lowest states are too close to rank with confidence. The spins lie 7.6 Å or more apart and hardly couple, so they would be paramagnetic at all but the lowest temperatures.", "The gap depends on the order: in r²SCAN+U and on the same k-points, another state, with opposed spins and no net moment, has a gap that is 0.12 eV wider.", "The electrons with a U may settle in several states, and this is the lowest that a search found in this cell."]}, "run_times": {"this_property": ["r²SCAN+U single point with electric field gradients (10 atoms, 128 k-points, spin-polarised): 27 s on 4 vCPUs (Intel Xeon).", "r²SCAN+U single point (10 atoms, 128 k-points, spin-polarised): 17 s on 4 vCPUs (Intel Xeon).", "Together these used 2.9 vCPU-minutes."]}}